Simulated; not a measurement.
{"formula": "Ag3Sb", "space_group": "Pmmn", "property": "shifts of the vibrations at Γ with pressure", "method": {"name": "harmonic modes at Γ, from force constants by perturbation theory in r²SCAN, in cells with 2% less and more volume, with the shape and atoms relaxed", "program": "The DFT code, with our own scripts for the modes and their slopes", "known_error": "In our only test on a metal, Sb, the slope was nearly twice the measured one, while in 14 insulators without moments, half of 62 measured slopes, all under 10 cm⁻¹ per GPa, were met within 0.4."}, "notes": ["A Grüneisen parameter is −d ln ν/d ln V, and a slope is that times the frequency over the bulk modulus, both at zero pressure and 0 K.", "Under 50 cm⁻¹ neither a Grüneisen parameter nor a slope counts as a value, since a small error in the forces can change them much.", "In our tests, two codes' Grüneisen parameters differed by up to 0.15 for lines above 170 cm⁻¹, and mostly by up to 0.4 for those from 90 to 150, and none under 90 was compared. For a line near 90 cm⁻¹ that pressure softens fast, they were −5.9 and −4.4.", "In our tests on 20 non-magnetic metals in r²SCAN, 1.5 times the k-points along each axis changed the highest line's Grüneisen parameter by 3% or less in 18, and by 10 and 14% in the other two.", "The k-points can move a metal's low modes far: in our tests a denser mesh raised one by half in one metal, and made a large imaginary one real in another.", "The values leave out spin–orbit coupling."], "caution": "Some of these results are doubtful; see the notes after them.", "values": {"highest_mode_slope_cm-1_per_GPa": 4.5, "highest_mode_gruneisen_parameter": 2.8, "least_gruneisen_parameter_of_modes_from_50_cm-1": 2.3, "modes": [{"frequency_cm-1": 47, "symmetry": "B3g", "allowed_in": "Raman", "gruneisen_parameter": null, "slope_cm-1_per_GPa": null, "kinetic_energy_and_motion": "Ag 99%"}, {"frequency_cm-1": 56, "symmetry": "Au", "allowed_in": "neither Raman nor infrared", "gruneisen_parameter": 3.2, "slope_cm-1_per_GPa": 2.1, "kinetic_energy_and_motion": "Ag 100%"}, {"frequency_cm-1": 56, "symmetry": "B2g", "allowed_in": "Raman", "gruneisen_parameter": 2.6, "slope_cm-1_per_GPa": 1.7, "kinetic_energy_and_motion": "Sb 59%, Ag 41%"}, {"frequency_cm-1": 57, "symmetry": "B2u", "allowed_in": "infrared", "gruneisen_parameter": 4.8, "slope_cm-1_per_GPa": 3.3, "kinetic_energy_and_motion": "Ag 88%"}, {"frequency_cm-1": 60, "symmetry": "Ag", "allowed_in": "Raman", "gruneisen_parameter": 3.1, "slope_cm-1_per_GPa": 2.3, "kinetic_energy_and_motion": "Ag 100%"}, {"frequency_cm-1": 61, "symmetry": "B3g", "allowed_in": "Raman", "gruneisen_parameter": 2.5, "slope_cm-1_per_GPa": 1.8, "kinetic_energy_and_motion": "Ag 73%, Sb 27%"}, {"frequency_cm-1": 64, "symmetry": "B3u", "allowed_in": "infrared", "gruneisen_parameter": 6.0, "slope_cm-1_per_GPa": 4.6, "kinetic_energy_and_motion": "Sb 67%, Ag 33%; stretches Ag–Sb"}, {"frequency_cm-1": 69, "symmetry": "B2g", "allowed_in": "Raman", "gruneisen_parameter": 2.4, "slope_cm-1_per_GPa": 1.9, "kinetic_energy_and_motion": "Ag 86%"}, {"frequency_cm-1": 71, "symmetry": "B2u", "allowed_in": "infrared", "gruneisen_parameter": 3.5, "slope_cm-1_per_GPa": 3.0, "kinetic_energy_and_motion": "Ag 81%, Sb 19%"}, {"frequency_cm-1": 76, "symmetry": "B1u", "allowed_in": "infrared", "gruneisen_parameter": 4.1, "slope_cm-1_per_GPa": 3.7, "kinetic_energy_and_motion": "Ag 57%, Sb 43%"}, {"frequency_cm-1": 79, "symmetry": "Ag", "allowed_in": "Raman", "gruneisen_parameter": 2.3, "slope_cm-1_per_GPa": 2.1, "kinetic_energy_and_motion": "Sb 54%, Ag 46%"}, {"frequency_cm-1": 87, "symmetry": "B3u", "allowed_in": "infrared", "gruneisen_parameter": 3.4, "slope_cm-1_per_GPa": 3.6, "kinetic_energy_and_motion": "Ag 95%"}, {"frequency_cm-1": 91, "symmetry": "B3g", "allowed_in": "Raman", "gruneisen_parameter": 2.9, "slope_cm-1_per_GPa": 3.1, "kinetic_energy_and_motion": "Ag 100%"}, {"frequency_cm-1": 104, "symmetry": "Ag", "allowed_in": "Raman", "gruneisen_parameter": 3.1, "slope_cm-1_per_GPa": 3.9, "kinetic_energy_and_motion": "Ag 99%"}, {"frequency_cm-1": 106, "symmetry": "B1g", "allowed_in": "Raman", "gruneisen_parameter": 2.3, "slope_cm-1_per_GPa": 2.9, "kinetic_energy_and_motion": "Ag 100%"}, {"frequency_cm-1": 106, "symmetry": "B1u", "allowed_in": "infrared", "gruneisen_parameter": 3.6, "slope_cm-1_per_GPa": 4.6, "kinetic_energy_and_motion": "Ag 83%, Sb 17%"}, {"frequency_cm-1": 111, "symmetry": "B2u", "allowed_in": "infrared", "gruneisen_parameter": 3.0, "slope_cm-1_per_GPa": 4.0, "kinetic_energy_and_motion": "Ag 58%, Sb 42%; stretches Ag–Sb"}, {"frequency_cm-1": 117, "symmetry": "B1u", "allowed_in": "infrared", "gruneisen_parameter": 2.8, "slope_cm-1_per_GPa": 3.9, "kinetic_energy_and_motion": "Ag 87%"}, {"frequency_cm-1": 125, "symmetry": "Ag", "allowed_in": "Raman", "gruneisen_parameter": 3.1, "slope_cm-1_per_GPa": 4.6, "kinetic_energy_and_motion": "Ag 55%, Sb 45%; stretches Ag–Sb"}, {"frequency_cm-1": 134, "symmetry": "B3g", "allowed_in": "Raman", "gruneisen_parameter": 2.4, "slope_cm-1_per_GPa": 3.9, "kinetic_energy_and_motion": "Sb 72%, Ag 28%; stretches Ag–Sb"}, {"frequency_cm-1": 135, "symmetry": "B2g", "allowed_in": "Raman", "gruneisen_parameter": 2.8, "slope_cm-1_per_GPa": 4.5, "kinetic_energy_and_motion": "Ag 74%, Sb 26%; stretches Ag–Sb"}], "bulk_modulus_GPa": 83, "percent_change_of_axes_for_1_percent_of_volume": {"a": 0.24, "b": 0.32, "c": 0.44}}, "structure": {"origin_choice": 2, "cell": {"a": 4.873, "b": 5.999, "c": 5.326}, "sites": [["Ag", "2a", 0.25, 0.25, 0.1734], ["Ag", "4e", 0.25, 0.0016, 0.6537], ["Sb", "2b", 0.25, 0.75, 0.1713]], "relaxed_in": "r²SCAN", "starting_structure": "a measured one from the Crystallography Open Database"}, "ground_state": {"method": "r²SCAN", "program": "dft", "energy_above_hull_meV_per_atom": 44, "magnetic_order": "none"}, "notes_on_the_results": {"notes": ["If it's really a metal, free electrons largely hide the infrared lines.", "A separate calculation of its harmonic spectrum, by frozen waves, found no imaginary mode at its own wavevectors."]}, "run_times": {"this_property": ["r²SCAN relaxation in a fixed cell, 8 runs (8 atoms, 560 k-points): from 6 s (2 steps) to 23 s (4 steps) on 16 vCPUs, summing to 1.8 min.", "r²SCAN DFPT Γ-point phonons with their ground state, 3 runs (8 atoms, 560 k-points): 4.5 to 12 min each on 16 vCPUs, summing to 28 min.", "Together these used 8.0 vCPU-hours."]}}